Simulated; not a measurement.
{"fragment": "Ni(PF3)2", "formula": "NiP2F6", "face": "NiSi(111)", "about": "Part of a network of reactions for the thermal atomic layer deposition of NiSi on itself. The slab was cut from the crystal at rev-vdW-DF2's lattice (a = 5.156, b = 3.364, c = 5.600 Å), and is 8.2 Å thick, with its lowest 57% of atoms held and Ni and Si outermost. In rev-vdW-DF2 it had the lowest surface energy, by only 1 to 3%, of 39 endings of 9 low-index faces that aren't polar, each in its smallest cell, at chemical potentials midway between those of the film's equilibria with its two neighbouring solids. In rev-vdW-DF2's tests of this slab with Cl, CO and an adatom, a finer k-mesh than the energies' moved an energy of adsorption by up to 0.01 eV (0.8%), a wider cell (where the site was the same) by 0.009 eV (0.7%), and more held layers by 0.03 eV (2.3%), where the percentages are of those energies' mean size.", "method": "Plane-wave PAW DFT. rev-vdW-DF2 made the structures and vibrations, from starts that learned potentials proposed, and r²SCAN+rVV10, optB88-vdW and RPBE are single points on those structures. optB88-vdW is close kin to rev-vdW-DF2, so their agreement shows little, and RPBE has no dispersion, so it binds large fragments too weakly. A star marks what is adsorbed. Each fragment is alone in its cell on a clean face, where a film that grows is crowded and rough. Energies are electronic, with no zero-point energy unless they say so. The slab is Ni42Si48, with its lowest 51 atoms held, in a cell of 1.16 nm² by 25 Å, with a dipole correction. Its k-mesh is 2×2 shifted for structures and 3×3 shifted for energies, which are extrapolated from a Gaussian smearing of 0.2 eV. Each energy had a search for lower electronic states. rev-vdW-DF2's also tested for a magnet, and the other methods have spin only where it found one. Free molecules and solids were relaxed in rev-vdW-DF2 too, in cells and meshes of their own, and each method has one cutoff for them and the slab. Atoms count as bonded within 1.22 times the sum of their covalent radii plus 0.1 Å, and hollows of different stacking aren't told apart. Wavenumbers are with the slab held still, so by the reduced mass the stretch of a bond to one of its atoms is too low, by up to about half where that atom is much the lighter.", "search": "The learned potential PET-MAD relaxed 112 starts, which were made by docking it at random sites. It then tried 96 changes to the lowest. Another learned potential relaxed 144 more starts. DFT relaxed 5 of the proposed structures.", "known_errors": ["Against 9 binding energies of H, O and small molecules on Ru, Rh and Ir, derived from measurements, the mean absolute error was 0.33 eV (29% of the mean size) in rev-vdW-DF2, 0.49 (43%) in r²SCAN+rVV10, 0.33 (29%) in optB88-vdW and 0.29 (25%) in RPBE. In rev-vdW-DF2, all of them were too strong. RPBE's error is mostly that of NH₃ and two alkanes, which it binds too weakly or not at all. In rev-vdW-DF2, 7 differences between them of over 0.2 eV (0.61 on average) were 25% off, and 100% had the right sign. So rev-vdW-DF2 missed our pass mark (0.2 eV and 25%, with differences under 50% off and 85% right in sign). Trends between faces are barely tested. No measured case had a halogen, a precursor or a large ligand, or was on Mo or a compound.", "In all 26 whole reactions that were checked against tabulated enthalpies (of metal halides, carbonyls and RuO₄), all four methods put the way from the gaseous precursor to the film too far uphill, by a mean 1.6 to 1.9 eV a molecule (47% to 57% of the mean size). Their spread doesn't show this error, and how it's shared among the steps is unknown.", "A random 75 early fragments were searched again, about three times as hard and from another seed. In rev-vdW-DF2 that found a state over 0.1 eV lower (3% of a mean formation energy) in 6 of them, by at most 0.8 eV. The larger ones among them had had about 50 to 65 starts on PET-MAD, where later ones have 112."], "first_starts_that_became_something_else_on_PET-MAD": {"Ni(PF2)(PF3)* + F*": 40, "Ni(PF2)2* + 2 F*": 7, "Ni(PF)(PF3)* + 2 F*": 5, "Ni(PF3)* + PF3*": 4, "others": 7}, "formation_energy_eV": {"reaction": "Ni(solid) + 6 HF(g) + 2 PH3(g) → Ni(PF3)2* + 6 H2(g)", "rev-vdW-DF2": -5.33, "r²SCAN+rVV10": -6.02, "optB88-vdW": -5.6, "RPBE": -3.54, "range": "2.48 eV, 48% of their mean size (0.69 eV without RPBE)", "signs": "agree"}, "in_rev-vdW-DF2": {"bonded": "Ni to 1 Ni and 3 Si", "bonds_to_the_slab_Å": {"Ni1–Si(s)": [2.32, 2.35, 2.35], "Ni1–Ni(s)": [2.77]}, "own_bonds_Å": {"Ni1–P3": 2.09, "F2–P3": 1.58, "P3–F4": 1.58, "P3–F5": 1.58, "Ni1–P7": 2.12, "F6–P7": 1.58, "P7–F8": 1.58, "P7–F9": 1.58}, "bader_charge_e": -0.26, "bader_charges_e": {"Ni1": -0.23, "F2": -0.81, "P3": 2.38, "F4": -0.79, "F5": -0.79, "F6": -0.8, "P7": 2.36, "F8": -0.8, "F9": -0.79}, "work_function_eV": {"clean": 4.92, "with_it": 4.98}, "d_band_centre_of_the_bonded_atoms_when_clean_eV": -2.02, "largest_move_of_a_slab_atom_Å": 0.24, "wavenumbers_cm-1": "23 33 37 50 58 83 102 115 134 170 175 204 229 279 301 341 344 348 360 478 491 790 810 817 827 832 850", "poses_and_their_eV_above_it_on_the_structures_mesh": [["Ni to 1 Ni and 3 Si", 0.0], ["Ni to 2 Ni and 3 Si", 0.23], ["Ni to 1 Ni and 3 Si", 0.24]], "structure_Å": "Ni1 0.00 0.00 1.21; F2 -0.33 3.14 2.15; P3 -0.29 1.61 2.53; F4 0.74 1.71 3.71; F5 -1.61 1.58 3.39; F6 -1.17 -2.65 2.58; P7 -0.04 -1.55 2.66; F8 1.19 -2.51 2.88; F9 -0.26 -1.13 4.17; Si(s) -1.81 0.53 -0.19; Si(s) 0.02 -1.69 -0.38; Ni(s) 2.16 -0.96 -0.23; Si(s) 1.56 1.28 0.02"}, "run_times": ["a search for a fragment's poses with the learned potential PET-MAD (99 atoms): 1,383 s on 16 vCPUs (AMD EPYC).", "relaxations with a learned potential, and not DFT (99 atoms): 47 s on one shared H100.", "rev-vdW-DF2 relaxation of a slab, 6 runs (90 to 99 atoms): 40 to 374 s each on 16 vCPUs (AMD EPYC, Intel Xeon).", "rev-vdW-DF2 single point on a slab, with a search for lower electronic states, 3 runs (90 to 99 atoms): 27 to 431 s each on 16 vCPUs (AMD EPYC).", "r²SCAN+rVV10 single point on a slab, with a search for lower electronic states, 2 runs (90 to 99 atoms): 126 to 306 s each on 16 vCPUs (AMD EPYC, Intel Xeon).", "optB88-vdW single point on a slab, with a search for lower electronic states, 2 runs (90 to 99 atoms): 44 to 106 s each on 16 vCPUs (AMD EPYC).", "RPBE single point on a slab, with a search for lower electronic states, 2 runs (90 to 99 atoms): 29 to 53 s each on 16 vCPUs (AMD EPYC).", "rev-vdW-DF2 force constants of an adsorbate by finite differences in the DFT code, 2 runs (99 atoms): 534 to 655 s each on 16 vCPUs (AMD EPYC)."]}